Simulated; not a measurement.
{"formula": "K2Mo2O7", "space_group": "P-1", "property": "lattice thermal conductivity", "of": {"temperature_K": 300}, "method": {"name": "the phonons' Boltzmann equation with three-phonon, four-phonon and isotope scattering, and wave-like tunnelling between branches, on forces from r²SCAN", "program": "The DFT code, phono3py 4.13 and FourPhonon 1.3, with our own scripts for the force constants", "known_error": "In our test of r²SCAN near 300 K on 7 crystals with such strongly damped phonons, it was typically a factor of 1.4 from the measured value, and mostly too low."}, "notes": ["The conductivity is a mean over directions, for the perfect lattice as it is at 0 K, whether or not that survives to this temperature.", "The force constants were fitted to the forces in 142 randomly displaced supercells, with Born charges found by perturbation theory with r²SCAN.", "The strongest bonds set the cubic forces' share, which says little of a loosely held atom.", "The carriers' medians are weighted by the heat that each mode carries, and that of the free path needn't be the product of the other two. These medians follow whichever modes still carry the heat, so more scattering can raise them.", "Branches are counted from the lowest at each wavevector.", "The phonons' mesh has 343 wavevectors, and a listed mode's share of the heat is that of all its equivalent wavevectors together. The modes nearest Γ also stand for the longer waves that the mesh misses, so their shares, and those of the lowest frequencies, depend on the mesh. The four-phonon rates are sampled at random, so the lifetime and share of a mode that is scattered mostly that way can be far off.", "Tunnelling between branches is in the conductivity, and is left out of the shares of the heat and of the medians.", "An element's sites are numbered in the order in which the structure lists them.", "Wavevectors q are in the reciprocal axes of the conventional cell.", "The remaining notes are on the crystal's structure and ground state.", "In a wide-gap oxide of Ti, V, Nb, Ta, Mo or W, the gap in r²SCAN is typically 0 to 15% below the measured edge of absorption, by our tests."], "caution": "Some of these results are doubtful; see the notes after them.", "structure": {"cell": {"a": 6.979, "b": 7.244, "c": 7.56, "alpha": 82.08, "beta": 68.34, "gamma": 85.66}, "sites": [["K", "2i", 0.1943, 0.3374, 0.3445], ["K", "2i", 0.2612, 0.8805, 0.0641], ["Mo", "2i", 0.2531, 0.4121, 0.8074], ["Mo", "2i", 0.3269, 0.8497, 0.5535], ["O", "2i", 0.0109, 0.5901, 0.1492], ["O", "2i", 0.1183, 0.9608, 0.7107], ["O", "2i", 0.2136, 0.708, 0.4531], ["O", "2i", 0.3232, 0.2703, 0.9814], ["O", "2i", 0.3511, 0.6494, 0.7665], ["O", "2i", 0.3789, 0.3142, 0.593], ["O", "2i", 0.4431, 0.0312, 0.3579]], "relaxed_in": "r²SCAN", "starting_structure": "a measured one from the Crystallography Open Database"}, "values": {"conductivity_W_per_m_K": 0.92, "conductivity_by_axis_W_per_m_K": {"a": 0.71, "b": 1.1, "c": 0.8}, "principal_conductivities_W_per_m_K": [0.66, 0.92, 1.2], "isotopically_pure_conductivity_W_per_m_K": 0.92, "conductivity_in_100_nm_grains_W_per_m_K": 0.86, "conductivity_by_axis_within_one_100_nm_grain_W_per_m_K": {"a": 0.67, "b": 1.1, "c": 0.75}, "frequency_below_which_heat_is_carried_in_100_nm_grains_cm-1": {"50%": 46, "90%": 383}, "percent_of_heat_by_the_lowest_three_branches_in_100_nm_grains": 56, "lattice_thermal_diffusivity_mm2_per_s": 0.46, "isochoric_heat_capacity_MJ_per_m3_K": 1.99, "heat_carriers": {"median_free_path_nm": 4.6, "median_speed_km_per_s": 1.9, "median_lifetime_ps": 2.3, "percent_of_heat_capacity_that_carries_half_the_heat": 1.2}, "frequency_below_which_heat_is_carried_cm-1": {"50%": 42, "90%": 362}, "percent_of_heat_by_frequency_cm-1": {"0 to 100": 74, "100 to 200": 10, "200 to 300": 3, "300 to 400": 4, "400 to 500": 1, "500 to 600": 0, "600 to 700": 1, "700 to 800": 4, "over 800": 2}, "percent_of_heat_by_branch": {"1": 19, "2": 28, "3": 14, "4": 5, "5": 2, "6": 1, "7 to 66": 31}, "modes_that_carry_the_most_heat": [{"branch": 2, "at": "q = (0, 0, 1/7)", "equivalent_wavevectors": 2, "frequency_cm-1": 16, "speed_km_per_s": 3.0, "lifetime_ps": 21, "percent_of_heat": 3.9}, {"branch": 2, "at": "q = (0, 1/7, 0)", "equivalent_wavevectors": 2, "frequency_cm-1": 16, "speed_km_per_s": 2.5, "lifetime_ps": 16, "percent_of_heat": 2.0}, {"branch": 3, "at": "q = (1/7, 0, 1/7)", "equivalent_wavevectors": 2, "frequency_cm-1": 32, "speed_km_per_s": 3.8, "lifetime_ps": 5.9, "percent_of_heat": 1.9}, {"branch": 2, "at": "q = (1/7, 0, 0)", "equivalent_wavevectors": 2, "frequency_cm-1": 18, "speed_km_per_s": 2.5, "lifetime_ps": 12, "percent_of_heat": 1.7}, {"branch": 1, "at": "q = (0, 1/7, 0)", "equivalent_wavevectors": 2, "frequency_cm-1": 11, "speed_km_per_s": 1.9, "lifetime_ps": 21, "percent_of_heat": 1.6}, {"branch": 3, "at": "q = (0, 1/7, 0)", "equivalent_wavevectors": 2, "frequency_cm-1": 32, "speed_km_per_s": 4.7, "lifetime_ps": 3.2, "percent_of_heat": 1.5}, {"branch": 3, "at": "q = (1/7, 0, 0)", "equivalent_wavevectors": 2, "frequency_cm-1": 26, "speed_km_per_s": 3.5, "lifetime_ps": 5.3, "percent_of_heat": 1.5}, {"branch": 3, "at": "q = (1/7, 1/7, 1/7)", "equivalent_wavevectors": 2, "frequency_cm-1": 35, "speed_km_per_s": 4.0, "lifetime_ps": 4.4, "percent_of_heat": 1.4}], "heat_capacity_weighted_anharmonic_linewidth_percent_of_frequency": 5.4, "cubic_forces_at_classical_thermal_displacements_percent_of_harmonic": 15, "four_phonon_percent_of_heat_carrying_phonons_scattering": 22, "tunnelling_percent_of_conductivity": 38}, "ground_state": {"method": "r²SCAN", "program": "dft", "energy_above_hull_meV_per_atom": 0, "magnetic_order": "none"}, "notes_on_the_results": {"notes": ["The direction of the lowest principal value lies 24° from a.", "The conductivity would be 22% higher without four-phonon scattering, and unchanged in the relaxation-time approximation.", "Our own correction for the longest sound waves, which phono3py's mesh samples poorly, gives 8% of the conductivity.", "The grains' walls are taken to scatter every phonon. The conductivity in grains includes 0.35 W/(m K) of tunnelling, which was calculated again with the walls' scattering added to the modes' widths. The values by axis within one grain include tunnelling.", "Tunnelling isn't calculated again for the mean values without four-phonon scattering and with one isotope of each element, but is held at 0.35 W/(m K).", "By the fitted force constants, the lowest optical mode at Γ is 48 cm⁻¹, with 39% of its kinetic energy on K (34% on K1), 37% on O (16% on O2 and 13% on O3) and 23% on Mo (20% on Mo2); and the lowest mode of the waves that double the cell, at q = (1/2, 0, 1/2), is 27 cm⁻¹, with 45% of its kinetic energy on Mo (26% on Mo2 and 19% on Mo1), 37% on O (11% on O1) and 18% on K (17% on K1). Under 40 cm⁻¹ the fit can be off by tens of cm⁻¹, and can hide a weak instability. A mode can be low because its atoms are heavy, so these shares needn't show which atom is held most loosely.", "At 300 K its phonons are strongly damped. Heat then also shifts their frequencies, which is left out, and can change the value by a third or more.", "A separate calculation of its harmonic spectrum, by frozen waves, found no imaginary mode at its own wavevectors."]}, "run_times": {"this_property": ["Drawing of randomly displaced supercells: 3 s on 4 vCPUs (AMD EPYC).", "r²SCAN single point, 144 runs: from 6 s (88 atoms, 2 k-points) to 28 s (66 atoms, 2×2×2 k-mesh) on 16 vCPUs, summing to 32 min.", "r²SCAN single point, 2 runs (66 atoms, 2 k-points): 14 to 17 s each on 4 vCPUs (AMD EPYC).", "r²SCAN DFPT permittivity and Born charges with their ground state (22 atoms, 36 k-points, further k-points of its own for the field's response): 12 s on 16 vCPUs (AMD EPYC).", "phono3py and FourPhonon, phonon Boltzmann transport with three-phonon scattering and randomly sampled four-phonon processes, after a fit of force constants to given forces (22 atoms, 343 three-phonon q-points): 16 min on 16 vCPUs (Intel Xeon).", "Together these used 13 vCPU-hours."]}}